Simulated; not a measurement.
{"formula": "Ga2O3", "crystal": "α-Ga2O3", "space_group": "R-3c", "property": "how much a point defect lowers the lattice thermal conductivity", "of": {"defect": "La on Ga's site", "site": "12c (0, 0, 0.1448)", "charge": 0, "unpaired_electrons": 0, "guest's_distance_from_that_site_in_r²SCAN_Å": 0.51, "masses_amu": {"La": 138.9, "Ga": 69.7}, "1e20_per_cm3_as_percent_of_the_atoms": 0.097}, "series": ["Defects on Ga's site in α-Ga2O3, at a charge of 0, as scatterers of heat", "La on Ga's site in α-Ga2O3, at each charge, as a scatterer of heat", "La on Ga's site in different crystals, at a charge of 0, as a scatterer of heat"], "method": {"programs": "VASP 6.6.1 for the forces, phono3py 4.13 for three-phonon scattering and the Boltzmann equation, FourPhonon 1.3 for four-phonon scattering, and our own scripts for the sum over the three lowest branches, isotope scattering (by Tamura's formula), relaxations, force constants and T-matrix", "steps": ["The defect's spin and starting structure were taken from a separate search of ours in VASP, among several structures. By that search's energies in r²SCAN, set against HSE06's band edges, this is its stable charge for Fermi levels from 1.08 to 4.64 eV above the valence-band top, in a gap of 4.64 eV.", "It was relaxed in r²SCAN in supercells of 80 and 160 sites, and from r²SCAN's structure in HSE06 and in PBEsol in 80, each at that method's own lattice constants. Its distances and stretching constants are given for the large supercell in r²SCAN, and for the small one in the other two.", "In each of those, force constants were calculated for the guest and its first neighbours, and for any far-moved or spin-bearing atoms and their neighbours, by moves of ±0.02 Å, with symmetry used for equivalent atoms. In r²SCAN's small supercell that was done for the nearest 20 atoms, out to about the second neighbours, and every method takes the outer ones' part from there. HSE06 and PBEsol take the change from the small supercell to the large one from r²SCAN. Further out, to about 8 Å, the change in the force constants comes from the defect's strain and the pure crystal's third-order constants.", "Each phonon's rate of scattering is the T-matrix's, which holds to all orders for one defect in an endless crystal (after Mingo and others, 2010). It's averaged over the defect's orientations, multiplied by the concentration, and added to the phonon's other rates. A rate that is given for a frequency is a weighted mean over the phonons within about 12% of it, each scaled to it as the fourth power (or within about 20% and as the square, for the pure crystal's). So near a sharp resonance it can be far from the rate at that very frequency. Mass and bonds interfere, so their separate parts don't add up to the whole. A resonance here is a frequency at which one scattering channel's phase shift rises through an odd multiple of π/2, where that channel scatters as strongly as it can. It may be sharp or very broad, and is counted only if the shift goes on by at least 0.1π before it falls back. The shifts are found with the crystal's spectrum smoothed over about 0.2% of its highest frequency, so a resonance that needs a sharper feature of that spectrum, such as a flat band's edge, isn't counted. In 200 tests on coarser grids of frequencies and wavevectors, 96% gave the same result within 3%. In the others the lowest resonance moved by up to 60%, or was found on only one grid.", "The pure crystal was relaxed in each method, at 0 K and with no thermal expansion. HSE06's was relaxed in r²SCAN with the hybrid's change in the forces and stress added, as found in a supercell of 80 atoms.", "Its harmonic force constants come from moving each atom by ±0.02 Å, in r²SCAN in a supercell of 160 atoms. HSE06's and PBEsol's are those, plus the method's own difference from r²SCAN in 80 atoms. Each supercell has one k-point, away from Γ, and a cutoff of 420 eV. The dipoles' long-range part has VASP's Born charges in PBEsol, and the electronic permittivity in r²SCAN from our DFT code. It's multiplied by 1.05 in HSE06 and 0.90 in PBEsol, as fitted to their distant force constants.", "Its third- and fourth-order constants were fitted to the forces in small, randomly shaken supercells, in r²SCAN and in PBEsol. HSE06 has no fit of its own. It takes r²SCAN's, with the third order multiplied by 0.96, the ratio of the two methods' cubic forces in one shaken supercell.", "The conductivity is the lattice's alone, with three-phonon, four-phonon and natural isotope scattering, and is a mean over directions unless one is named. Relaxation times were summed over a mesh of 2,535 wavevectors, except in the three lowest branches, which our own script summed over 6,000 distinct ones that crowd towards Γ. There the three- and four-phonon rates are interpolated, with the three-phonon ones near Γ calculated on meshes two and four times as fine. For longer waves than were calculated, both are taken to fall as the square of the frequency. What the full solution of the Boltzmann equation adds to the relaxation times' result was taken from a mesh of 441 wavevectors, and the tunnelling between branches was added."], "known_error": "This method missed our pass mark against measurements at 300 K. For 11 impurities that give few free carriers, r²SCAN's added thermal resistivity is typically off by a factor of 1.6, either way, where the mark was 1.5. The worst three are off by 2.5 to 3, and the conductivity itself typically by 22%. Of 21 pairs of their samples that differ clearly, 15 are in the right order. A twelfth impurity gave no result. No oxide is in that check. The change in the force constants is cut off beyond the nearest atoms, in every method alike. Against r²SCAN's own forces for a frozen sound wave, on ten dopants, that put the bonds' part of the scattering off by about 10% in the middle of the acoustic band, and by a typical factor of 1.5 (2.7 at worst) at the lowest frequencies tested, either way. Against published calculations of 12 defects, r²SCAN's added resistivity is within 40% for nine. For three shallow dopants it's about two to four times smaller than theirs, which we haven't explained."}, "results": {"r²SCAN": {"mean_conductivity_at_300_K_W_per_m_K": {"pure": 16.2, "1e17 per cm³": 16.2, "1e18 per cm³": 16.1, "1e19 per cm³": 15.7, "1e20 per cm³": 13.4, "1e21 per cm³": 8.15}, "defects_per_cm3_that_lower_it_by": {"a tenth": 4.6e+19, "half": "over 1e21"}, "with_1e20_defects_per_cm3": {"fall_at_300_K_percent": 17, "added_thermal_resistivity_at_300_K_m_K_per_kW": 13, "conductivity_at_300_K_with_part_of_the_scattering_W_per_m_K": {"the change of mass alone": 15.1, "the change of the bonds alone": 14.3}, "other_conductivities_W_per_m_K": {"across c, at 300 K": {"pure": 16.4, "with_defects": 13.8}, "along c, at 300 K": {"pure": 15.7, "with_defects": 12.6}, "at 200 K": {"pure": 28.0, "with_defects": 20.8}, "at 400 K": {"pure": 11.6, "with_defects": 10.1}, "at 600 K": {"pure": 7.45, "with_defects": 6.84}, "with boundaries that limit free paths to 20 nm, at 300 K": {"pure": 5.98, "with_defects": 5.22}, "with boundaries that limit free paths to 100 nm, at 300 K": {"pure": 9.24, "with_defects": 7.6}, "with boundaries that limit free paths to 1000 nm, at 300 K": {"pure": 13.1, "with_defects": 10.6}}, "below_which_half_of_the_heat_is_carried_by_relaxation_times_at_300_K": {"frequency_THz": {"pure": 2.6}, "free_path_nm": {"pure": 65}}, "mean_scattering_rates_of_phonons_at_300_K_per_ns": {"1.5 THz": {"by_the_defects": 1.6, "by_their_mass_alone": 0.3, "by_their_bonds_alone": 1.0, "in_the_pure_crystal": 40}, "2 THz": {"by_the_defects": 7.5, "by_their_mass_alone": 1.3, "by_their_bonds_alone": 3.8, "in_the_pure_crystal": 70}, "3 THz": {"by_the_defects": 110, "by_their_mass_alone": 19, "by_their_bonds_alone": 46, "in_the_pure_crystal": 180}, "4 THz": {"by_the_defects": 110, "by_their_mass_alone": 50, "by_their_bonds_alone": 100, "in_the_pure_crystal": 370}, "6 THz": {"by_the_defects": 90, "by_their_mass_alone": 30, "by_their_bonds_alone": 70, "in_the_pure_crystal": 420}, "8 THz": {"by_the_defects": 150, "by_their_mass_alone": 30, "by_their_bonds_alone": 140, "in_the_pure_crystal": 850}}}, "lowest_resonance": {"frequency_THz": 2.8}, "the_guest's_neighbours": [{"to": "3 O", "distance_Å": 2.2, "stretching_constant_eV_per_Å2": 11.1}, {"to": "3 O", "distance_Å": 2.53, "stretching_constant_eV_per_Å2": 2.1}], "Ga's_neighbours_in_the_pure_crystal": [{"to": "3 O", "distance_Å": 1.93, "stretching_constant_eV_per_Å2": 6.8}, {"to": "3 O", "distance_Å": 2.07, "stretching_constant_eV_per_Å2": 1.5}], "principal_stiffnesses_against_moving_that_atom_alone_eV_per_Å2": {"La": [11.5, 26.7, 26.7], "Ga in the pure crystal": [15.2, 19.5, 19.5]}}, "HSE06": {"mean_conductivity_at_300_K_W_per_m_K": {"pure": 14.6, "1e17 per cm³": 14.6, "1e18 per cm³": 14.5, "1e19 per cm³": 14.2, "1e20 per cm³": 12.2, "1e21 per cm³": 7.48}, "defects_per_cm3_that_lower_it_by": {"a tenth": 4.8e+19, "half": "over 1e21"}, "with_1e20_defects_per_cm3": {"fall_at_300_K_percent": 17, "added_thermal_resistivity_at_300_K_m_K_per_kW": 14, "conductivity_at_300_K_with_part_of_the_scattering_W_per_m_K": {"the change of mass alone": 13.7, "the change of the bonds alone": 12.8}, "other_conductivities_W_per_m_K": {"across c, at 300 K": {"pure": 14.7, "with_defects": 12.4}, "along c, at 300 K": {"pure": 14.4, "with_defects": 11.6}, "at 200 K": {"pure": 24.8, "with_defects": 18.7}, "at 400 K": {"pure": 10.4, "with_defects": 9.16}, "at 600 K": {"pure": 6.83, "with_defects": 6.29}, "with boundaries that limit free paths to 20 nm, at 300 K": {"pure": 5.68, "with_defects": 5.0}, "with boundaries that limit free paths to 100 nm, at 300 K": {"pure": 8.57, "with_defects": 7.13}, "with boundaries that limit free paths to 1000 nm, at 300 K": {"pure": 11.9, "with_defects": 9.71}}, "below_which_half_of_the_heat_is_carried_by_relaxation_times_at_300_K": {"frequency_THz": {"pure": 2.6}, "free_path_nm": {"pure": 58}}, "mean_scattering_rates_of_phonons_at_300_K_per_ns": {"1.5 THz": {"by_the_defects": 1.9, "by_their_mass_alone": 0.31, "by_their_bonds_alone": 1.3, "in_the_pure_crystal": 47}, "2 THz": {"by_the_defects": 9.4, "by_their_mass_alone": 1.3, "by_their_bonds_alone": 4.8, "in_the_pure_crystal": 82}, "3 THz": {"by_the_defects": 110, "by_their_mass_alone": 22, "by_their_bonds_alone": 64, "in_the_pure_crystal": 220}, "4 THz": {"by_the_defects": 110, "by_their_mass_alone": 46, "by_their_bonds_alone": 100, "in_the_pure_crystal": 420}, "6 THz": {"by_the_defects": 92, "by_their_mass_alone": 30, "by_their_bonds_alone": 73, "in_the_pure_crystal": 470}, "8 THz": {"by_the_defects": 160, "by_their_mass_alone": 29, "by_their_bonds_alone": 150, "in_the_pure_crystal": 980}}}, "lowest_resonance": {"frequency_THz": 2.7}, "the_guest's_neighbours": [{"to": "3 O", "distance_Å": 2.18, "stretching_constant_eV_per_Å2": 11.6}, {"to": "3 O", "distance_Å": 2.52, "stretching_constant_eV_per_Å2": 2.0}], "Ga's_neighbours_in_the_pure_crystal": [{"to": "3 O", "distance_Å": 1.92, "stretching_constant_eV_per_Å2": 6.3}, {"to": "3 O", "distance_Å": 2.08, "stretching_constant_eV_per_Å2": 1.1}], "principal_stiffnesses_against_moving_that_atom_alone_eV_per_Å2": {"La": [11.5, 27.0, 27.0], "Ga in the pure crystal": [14.7, 19.1, 19.1]}}, "PBEsol": {"mean_conductivity_at_300_K_W_per_m_K": {"pure": 15.1, "1e17 per cm³": 15.1, "1e18 per cm³": 15.0, "1e19 per cm³": 14.7, "1e20 per cm³": 12.5, "1e21 per cm³": 7.68}, "defects_per_cm3_that_lower_it_by": {"a tenth": 4.7e+19, "half": "over 1e21"}, "with_1e20_defects_per_cm3": {"fall_at_300_K_percent": 17, "added_thermal_resistivity_at_300_K_m_K_per_kW": 13, "conductivity_at_300_K_with_part_of_the_scattering_W_per_m_K": {"the change of mass alone": 14.1, "the change of the bonds alone": 13.4}, "other_conductivities_W_per_m_K": {"across c, at 300 K": {"pure": 15.4, "with_defects": 13.0}, "along c, at 300 K": {"pure": 14.4, "with_defects": 11.6}, "at 200 K": {"pure": 26.0, "with_defects": 19.5}, "at 400 K": {"pure": 10.8, "with_defects": 9.41}, "at 600 K": {"pure": 6.99, "with_defects": 6.42}, "with boundaries that limit free paths to 20 nm, at 300 K": {"pure": 5.72, "with_defects": 5.03}, "with boundaries that limit free paths to 100 nm, at 300 K": {"pure": 8.75, "with_defects": 7.25}, "with boundaries that limit free paths to 1000 nm, at 300 K": {"pure": 12.3, "with_defects": 9.98}}, "below_which_half_of_the_heat_is_carried_by_relaxation_times_at_300_K": {"frequency_THz": {"pure": 2.5}, "free_path_nm": {"pure": 62}}, "mean_scattering_rates_of_phonons_at_300_K_per_ns": {"1.5 THz": {"by_the_defects": 1.8, "by_their_mass_alone": 0.36, "by_their_bonds_alone": 1.1, "in_the_pure_crystal": 43}, "2 THz": {"by_the_defects": 10, "by_their_mass_alone": 1.6, "by_their_bonds_alone": 4.3, "in_the_pure_crystal": 75}, "3 THz": {"by_the_defects": 110, "by_their_mass_alone": 29, "by_their_bonds_alone": 63, "in_the_pure_crystal": 200}, "4 THz": {"by_the_defects": 90, "by_their_mass_alone": 41, "by_their_bonds_alone": 90, "in_the_pure_crystal": 380}, "6 THz": {"by_the_defects": 85, "by_their_mass_alone": 31, "by_their_bonds_alone": 65, "in_the_pure_crystal": 420}, "8 THz": {"by_the_defects": 160, "by_their_mass_alone": 26, "by_their_bonds_alone": 150, "in_the_pure_crystal": 940}}}, "lowest_resonance": {"frequency_THz": 2.6}, "the_guest's_neighbours": [{"to": "3 O", "distance_Å": 2.19, "stretching_constant_eV_per_Å2": 11.0}, {"to": "3 O", "distance_Å": 2.52, "stretching_constant_eV_per_Å2": 2.0}], "Ga's_neighbours_in_the_pure_crystal": [{"to": "3 O", "distance_Å": 1.93, "stretching_constant_eV_per_Å2": 6.1}, {"to": "3 O", "distance_Å": 2.08, "stretching_constant_eV_per_Å2": 1.3}], "principal_stiffnesses_against_moving_that_atom_alone_eV_per_Å2": {"La": [10.6, 25.3, 25.3], "Ga in the pure crystal": [13.8, 18.0, 18.0]}}}, "agreement": "At 300 K, 1e20 of these defects per cm³ lower the mean conductivity by 17% in r²SCAN, 17% in HSE06 and 17% in PBEsol. So the methods agree closely on the added resistivity, whose largest value is 1.06 times the smallest. Beside that of the Ga that it replaces, the guest's mean stiffness is 20% higher in r²SCAN, 24% higher in HSE06 and 23% higher in PBEsol. In every method the change of the bonds alone scatters more than that of mass. The lowest resonance is at 2.8 THz in r²SCAN, 2.7 THz in HSE06 and 2.6 THz in PBEsol.", "structure": {"host": {"cell_in_Å": {"r²SCAN": {"a": 4.996, "c": 13.465}, "HSE06": {"a": 4.986, "c": 13.454}, "PBEsol": {"a": 5.004, "c": 13.452}}, "sites_in_r²SCAN": [["Ga", "12c", 0.0, 0.0, 0.1448], ["O", "18e", 0.3033, 0.0, 0.25]], "starting_structure": "a measured one from the Crystallography Open Database"}, "the_guest's_place_in_r²SCAN_as_fractions_of_the_cell": [0.0, 0.0, 0.107], "nearby_atoms_in_r²SCAN_in_Å_from_the_guest_with_x_along_a_and_y_in_the_plane_of_a_and_b": [["La", 0.0, 0.0, 0.0], ["O", 1.19, 1.82, -0.33], ["O", -2.17, 0.12, -0.33], ["O", 0.98, -1.94, -0.33], ["O", 1.58, 0.04, 1.97], ["O", -0.82, 1.35, 1.97], ["O", -0.76, -1.39, 1.97], ["O", -0.93, -1.41, -2.44], ["O", -0.75, 1.51, -2.44], ["O", 1.69, -0.11, -2.44], ["Ga", -2.56, 1.45, 1.14], ["Ga", 0.02, -2.94, 1.14], ["Ga", 2.54, 1.49, 1.14], ["Ga", -2.59, -1.52, -1.18], ["Ga", -0.02, 3.01, -1.18], ["Ga", 2.61, -1.49, -1.18], ["Ga", 0.0, 0.0, 3.26], ["O", -1.74, 2.74, -0.31], ["O", 3.24, 0.13, -0.31], ["O", -1.5, -2.87, -0.31]]}, "notes": {"on all the methods": ["These values are for this defect alone, spread at random, with no clusters or precipitates. The higher concentrations may be far more than the crystal can dissolve.", "In r²SCAN the guest has moved 0.5 Å off the site of the Ga that it replaces, so it isn't a plain substitution.", "Spin–orbit coupling is left out.", "In r²SCAN, the added resistivity at 1e20 per cm³ changes by 1.2% without the finest mesh of wavevectors, by relaxation times, and by 85% if the second neighbours' own force constants come from the strain alone. So the change in the bonds reaches far, and some of it probably lies beyond the atoms that were moved.", "One of the pure crystal's shear moduli can be found from its long waves in two ways, which elasticity requires to agree. As speeds of sound, they differ by 13% in r²SCAN, probably from errors in the supercell's most distant force constants. ", "The pure crystal's own force constants and scattering rates were calculated once beforehand, in 842 core-hours, which the runs below leave out."]}, "run_times": ["r²SCAN relaxation in VASP, 2 runs (80 atoms): 230 to 1,598 s each on 16 vCPUs (AMD EPYC).", "r²SCAN force constants in VASP, 2 runs (80 atoms): 2,116 to 2,594 s each on 16 vCPUs (AMD EPYC, Intel Xeon).", "the change in the force constants, and the supercell's stability, 4 runs: 1 to 2 s each on 4 vCPUs (AMD EPYC, Intel Xeon).", "r²SCAN relaxation in VASP, 2 runs (160 atoms): 612 to 2,209 s each on 32 vCPUs (Intel Xeon).", "r²SCAN force constants in VASP, 6 runs (160 atoms): 1,843 to 4,104 s each on 32 vCPUs (AMD EPYC, Intel Xeon).", "the T-matrix, and the Boltzmann equation in phono3py, 3 runs: 174 to 246 s each on 16 vCPUs (Intel Xeon).", "the scattering's phase shifts, for any resonances, 3 runs: 71 to 88 s each on 16 vCPUs (AMD EPYC).", "HSE06 relaxation in VASP (80 atoms): 1,029 s on 32 vCPUs (AMD EPYC).", "HSE06 force constants in VASP, 6 runs (80 atoms): 2,451 to 4,009 s each on 32 vCPUs (AMD EPYC, Intel Xeon).", "PBEsol relaxation in VASP (80 atoms): 365 s on 16 vCPUs (Intel Xeon).", "PBEsol force constants in VASP (80 atoms): 2,523 s on 16 vCPUs (AMD EPYC)."]}